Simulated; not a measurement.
{"formula": "TlScGeCl6", "space_group": "P312", "property": "band gap", "method": {"name": "HSE06, without phonons or spin–orbit coupling, but for the values that name the coupling", "program": "dft"}, "notes": ["HSE06's band edges were sought on its k-mesh, at points where the ground state's bands lie at or near their edges, and where its own levels pointed to a narrower gap. So a place that symmetry doesn't fix is usually taken from those bands, and is only rough.", "The change that spin–orbit coupling makes to the gap is from HSE06 made self-consistent with it.", "In our tests on five halides of Tl or Pb, HSE06's gap with the coupling was 0.4 to 1.0 eV narrower than the measured one.", "Coordinates of k are in the reciprocal axes of the conventional cell."], "structure": {"cell": {"a": 6.732, "c": 6.656}, "sites": [["Tl", "1a", 0, 0, 0], ["Sc", "1d", "1/3", "2/3", 0.5], ["Ge", "1f", "2/3", "1/3", 0.5], ["Cl", "6l", 0.0172, 0.3829, 0.2816]], "relaxed_in": "r²SCAN+rVV10", "starting_structure": "a calculated one from the Alexandria database"}, "values": {"band_gap_eV": 4.06, "gap_type": "indirect", "valence_top_at": "Γ", "conduction_bottom_at": "near k = (0.22, 0.17, 0.43)", "least_direct_gap_eV": 4.21, "least_direct_gap_at": "near k = (0, 0, 0.05)", "band_gap_with_spin_orbit_eV": 3.97, "least_direct_gap_with_spin_orbit_eV": 4.17}, "ground_state": {"method": "r²SCAN+rVV10", "program": "dft", "energy_above_hull_meV_per_atom": 41, "band_gap_eV": 3.2, "band_gap_with_spin_orbit_eV": 3.13, "magnetic_order": "none"}, "notes_on_the_results": {"on_the_method": {"known_error": "In our tests on ten ionic halides to which it gave 4 to 6 eV, HSE06 was 1.1 to 2.6 eV narrower than the measured band gap."}}, "run_times": {"this_property": ["HSE06 single point with band energies, 2 runs (9 atoms, 3×3×3 k-mesh): 14 s (bands at 2 k-points) and 28 s (bands at 8 k-points) on 16 vCPUs.", "HSE06+SOC single point with band energies (9 atoms, 3×3×3 k-mesh, bands at 2 k-points): 2.5 min on 16 vCPUs (Intel Xeon).", "Together these used 51 vCPU-minutes."]}}